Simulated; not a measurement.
{"formula": "Zr4GaAl", "space_group": "P4/mcc", "property": "electric field gradients and quadrupole couplings", "method": {"name": "r²SCAN", "program": "dft", "known_error": "In our tests on 74 crystals, 83 quadrupole couplings of various elements lay typically 10% from the measured ones, and within 25% four times in five, though small ones can be far off."}, "notes": ["The gradients are for atoms at rest. Vzz is the tensor's principal value of largest size. A coupling is the size of eQVzz/h, for the isotope's tabulated quadrupole moment Q (Stone, IAEA, INDC(NDS)-0833, 2021)."], "caution": "Some of these results are doubtful; see the notes after them.", "values": {"sites": {"Zr": {"Vzz_1e21_V_per_m2": 9.2, "asymmetry": 0.18, "isotope": "91Zr", "quadrupole_coupling_size_MHz": 39.2, "highest_NQR_line_MHz": 11.7}, "Ga": {"Vzz_1e21_V_per_m2": 7.53, "asymmetry": 0.0, "isotope": "69Ga", "quadrupole_coupling_size_MHz": 31.2, "highest_NQR_line_MHz": 15.6}, "Al": {"Vzz_1e21_V_per_m2": 1.5, "asymmetry": 0.0, "Vzz_axis": "along c (towards a neighbouring Al)", "isotope": "27Al", "quadrupole_coupling_size_MHz": 5.32, "highest_NQR_line_MHz": 1.6}}}, "structure": {"cell": {"a": 6.758, "c": 5.436}, "sites": [["Zr", "8m", 0.1504, 0.345, 0], ["Ga", "2a", 0, 0, 0.25], ["Al", "2c", 0.5, 0.5, 0.25]], "relaxed_in": "r²SCAN", "starting_structure": "a calculated one from the Alexandria database"}, "ground_state": {"method": "r²SCAN", "program": "dft", "energy_above_hull_meV_per_atom": 23, "magnetic_order": "none"}, "notes_on_the_results": {"notes": ["By Löwdin's projections, Al's p orbital along the axis of Vzz holds 0.74 electrons, and the two across it 0.94 each on average. These counts move charge from anions to cations, so they compare only between sites with like neighbours, and to about 0.03 electron. In our tests an imbalance of under 0.2 electron followed the gradient poorly.", "At Zr and Ga, a coarser mesh of k-points may change the gradient by up to a quarter, or by 0.04 × 10²¹ V/m² where it is small."]}, "run_times": {"this_property": ["r²SCAN single point with electric field gradients (12 atoms, 768 k-points): 9 s on 16 vCPUs (AMD EPYC).", "r²SCAN single point with electric field gradients (12 atoms, 360 k-points): 32 s on 4 vCPUs (AMD EPYC).", "r²SCAN single point (12 atoms, 360 k-points): 27 s on 4 vCPUs (AMD EPYC).", "Together these used 6.3 vCPU-minutes."]}}